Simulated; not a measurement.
{"formula": "Sr2CuAu3Sb4", "space_group": "P-4m2", "property": "Mössbauer parameters", "of": {"nucleus": "197Au"}, "method": {"name": "r²SCAN+rVV10", "program": "dft", "known_error": "Those of linear gold(I) were 11 to 38% too small, and those of square-planar gold(III) up to 1.9 mm/s off, most of all where the measured one is near zero."}, "notes": ["Spin–orbit coupling is left out, which can move the gradients at and beside Au and Sb. In our tests it moved some heavy elements' by next to nothing, and Bi's in Bi₂Se₃ by over half."], "values": {"sites": {"Au1": {"isomer_shift_mm_per_s": null, "quadrupole_splitting_mm_per_s": -0.75, "Vzz_1e21_V_per_m2": -7.11, "asymmetry": 0, "Vzz_axis": "along c"}, "Au2": {"isomer_shift_mm_per_s": null, "quadrupole_splitting_mm_per_s": -1.56, "Vzz_1e21_V_per_m2": -14.7, "asymmetry": 0.0, "Vzz_axis": "along c (towards a neighbouring Sb)"}}}, "structure": {"cell": {"a": 4.637, "c": 11.489}, "sites": [["Sr", "2g", 0, 0.5, 0.2354], ["Cu", "1a", 0, 0, 0], ["Au", "1b", 0.5, 0.5, 0], ["Au", "2g", 0, 0.5, 0.6448], ["Sb", "1c", 0.5, 0.5, 0.5], ["Sb", "1d", 0, 0, 0.5], ["Sb", "2g", 0, 0.5, 0.8747]], "relaxed_in": "r²SCAN+rVV10", "starting_structure": "a calculated one from the Alexandria database"}, "ground_state": {"method": "r²SCAN+rVV10", "program": "dft", "energy_above_hull_meV_per_atom": 78, "magnetic_order": "none"}, "notes_on_the_results": {"notes": ["The parameters are for atoms at rest. Velocities are for the γ ray of 77.3 keV. The splitting has the sign of eQVzz, for the ground level's tabulated quadrupole moment Q of +547 mb (Stone, IAEA, INDC(NDS)-0833, 2021). A site's number counts its element's sites in the structure's order.", "At Au1 the isomer shift comes out as +1.33 mm/s.", "At Au2 the isomer shift comes out as +2.32 mm/s.", "By Löwdin's projections in the DFT code, Au1's d orbitals hold 9.70 electrons, and dxy + dx²−y² − (dxz + dyz)/2 − dz² is +0.02, with z along the axis of Vzz; Au2's d orbitals hold 9.66 electrons, and dxy + dx²−y² − (dxz + dyz)/2 − dz² is +0.02, with z along the axis of Vzz. These counts move charge from anions to cations, so they compare only between sites with like neighbours, and to about 0.03 electron. A positive imbalance makes Vzz more positive, but uneven p orbitals, which aren't counted, often outweigh it.", "The isomer shift is against a source in Pt, from the density at the nucleus by a straight line that is fitted to the measured shifts of 12 sites. It misses those by nearly a fifth of their range, so the shift isn't given as a value."]}, "run_times": {"this_property": ["r²SCAN+rVV10 single point with electric field gradients (10 atoms, 1,620 k-points): 2.4 min on 4 vCPUs (Intel Xeon).", "r²SCAN+rVV10 single point with electric field gradients on a coarser k-mesh as a check (10 atoms, 768 k-points): 59 s on 4 vCPUs (Intel Xeon).", "r²SCAN+rVV10 single point (10 atoms, 384 k-points): 55 s on 4 vCPUs (AMD EPYC).", "Together these used 17 vCPU-minutes."]}}